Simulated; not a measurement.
{"material": "amorphous As₇Ge₇Te₆₃S₂₃", "nominal_atomic_percent": {"As": 7.0, "Ge": 7.0, "S": 23.0, "Te": 63.0}, "how_its_cells_were_made": "A learned potential (a NEP) cooled 6 melts of about 100 atoms (starting temperature 1200 K) at 0.7 K/ps, under 0.3 GPa, and another, PET-MAD, annealed them. VASP, in r²SCAN+rVV10 without spin, then relaxed each glass's atoms and volume at 0 K. The melts were cooled under a load, which was chosen to bring six trial glasses near their measured densities. So fast a quench leaves more disorder than a real glass has, and the composition may really crystallise or unmix.", "caution": "Some of these results are doubtful; see the notes after them.", "cells": 6, "density": {"method": "The volume that VASP's r²SCAN+rVV10 gave after the learned potential's quench.", "known_error": "It was about 4% under the measured density in 32 chalcogenide glasses and films.", "g_per_cm3": 4.92}, "thermal_conductivity": {"method": "Calculated by the harmonic theory of Allen and Feldman, in r²SCAN+rVV10 without spin, by our plane-wave PAW DFT code. That relaxed each cell's atoms again at its volume, to 0.003 eV/Å, and found its force constants by perturbation theory, at 300 eV and Γ. They were interpolated to 4×4×4 wavevectors, with the long-ranged forces of the Born charges. Those forces are left out in cells 1, 2, 3 and 4, where the filled and empty levels at that k-point, which may be a defect's, lie within 0.5 eV, and the levels there are smeared by 0.05 eV. A mode's diffusivity sums its couplings to the others by the heat flux, and we gave that sum's delta function a Gaussian's standard deviation of 0.32 to 0.34 meV, which is four spacings of the lower half of the modes. The modes have Bose–Einstein statistics, and the structure is frozen at every temperature. Anharmonicity, the long free paths of sound waves, any electrons' heat and a film's interfaces are left out.", "known_error": "It usually reads low, and it failed its check on changes. For about 35 chalcogenide glasses and films at room temperature, it gave a median of about 0.75 of the measured value, and 0.6 to 1.15 for eight in ten. Most bulk selenides read about 0.7, as did Ge₂Sb₂Te₅, the best-measured film, while one laboratory's films and two Te-rich glasses mostly read high. It followed the changes among bulk Ge–Ga–Se glasses, but among like tellurides it did worse than assuming none. Other temperatures are unchecked, and many such glasses soften or crystallise below 600 K.", "numerical_tests": "In tests on about ten chalcogenide cells, another k-point moved the value at 300 K by up to 4%, and the recommended 500 eV by about 1% at most. Leaving out the Born charges' forces lowered it by 2 to 6%. VASP's force constants, with our own sum, gave 7% more in one cell. Twice the atoms moved GeSe₂'s by −1 ± 3%.", "cautions": ["Some of these results are doubtful; see the notes after them."], "at_300_k_w_per_m_k": 0.14, "its_standard_error_over_the_cells": 0.003, "by_cell_at_300_k_w_per_m_k": {"1": 0.133, "2": 0.149, "3": 0.139, "4": 0.145, "5": 0.129, "6": 0.145}, "thermal_diffusivity_at_300_k_mm2_per_s": 0.118, "by_temperature_w_per_m_k": {"100 K": 0.131, "150 K": 0.136, "200 K": 0.138, "250 K": 0.139, "300 K": 0.14, "400 K": 0.141, "500 K": 0.141, "600 K": 0.141}, "notes_on_the_results": {"cautions": ["In cells 2, 3 and 4, some interpolated modes away from Γ are imaginary, and are left out.", "In cell 2, halving or doubling the Gaussian changes the value at 300 K by 11%.", "In cell 2, halving or doubling the Gaussian changes the value at 100 K by 13%.", "Cell 4: It had an imaginary mode of 1.2 cm⁻¹ at Γ, and was pushed along that and relaxed again."]}}, "minimum_thermal_conductivity": {"method": "Cahill and Pohl's formula, for comparison, with the speeds of sound from Voigt's averages of VASP's r²SCAN+rVV10 elastic constants. For those a learned potential proposed how the ions follow a strain.", "known_error": "It reads high. For about 35 chalcogenides, the value at 300 K was a median 1.3 times the measured one, and 1.1 to 2.1 for eight in ten. Such cells' Young's moduli average about 14% under the measured ones, so the speeds are probably a little low.", "longitudinal_and_transverse_speeds_km_per_s": [2.23, 1.2], "at_300_k_w_per_m_k": 0.25, "at_high_temperature_w_per_m_k": 0.25}, "thermodynamics": {"method": "Our harmonic sums over the same r²SCAN+rVV10 modes of our DFT code, at constant volume.", "known_error": "They weren't checked against measurements. They leave out anharmonicity, expansion, the glass transition and the configurational entropy.", "heat_capacity_j_per_g_k": {"100 K": 0.188, "150 K": 0.215, "200 K": 0.229, "250 K": 0.237, "300 K": 0.242, "400 K": 0.247, "500 K": 0.249, "600 K": 0.251}, "vibrational_entropy_at_300_k_j_per_k_and_mole_of_atoms": 45.1, "zero_point_energy_mev_per_atom": 24.3}, "vibrations": {"method": "Our sums over the same harmonic r²SCAN+rVV10 modes and Allen–Feldman diffusivities of our DFT code, with the cells pooled. A participation ratio is 1 where all atoms share a mode's energy equally.", "known_error": "They weren't checked against measurements. In four cells of various glasses, VASP's wavenumbers agreed within about 5 cm⁻¹ (root mean square). So small a cell describes the lowest band poorly, and overstates a localised mode's participation ratio.", "columns": ["per cent of the modes", "their mean diffusivity in mm²/s", "per cent of the conductivity at 300 K", "their mean participation ratio at Γ", "per cent of the infrared intensity at Γ, by the Born charges of cells 5 and 6"], "by_wavenumber_per_cm": {"0 to 50": [21.9, 0.28, 54.5, 0.4, 5.4], "50 to 100": [28.7, 0.132, 33.2, 0.36, 15.8], "100 to 150": [17.3, 0.053, 7.9, 0.21, 12.7], "150 to 200": [14.7, 0.026, 3.2, 0.14, 9.5], "200 to 250": [3.1, 0.007, 0.2, 0.05, 6.5], "250 to 300": [1.9, 0.005, 0.1, 0.03, 9.1], "300 to 350": [5.3, 0.011, 0.4, 0.06, 19.6], "350 to 400": [6.0, 0.012, 0.5, 0.08, 17.7], "400 to 450": [1.2, 0.002, 0.0, 0.04, 3.7]}}, "notes_on_the_results": {"caution": ["Some or all of this glass's cells have partly unmixed, into domains about as wide as a cell. So the values can depend on the cell's size, and needn't be a uniform glass's. "]}, "run_times": ["r²SCAN+rVV10 relaxation, perturbation theory and Allen–Feldman sums in our DFT code, 4 runs (98 to 102 atoms): 1,032 to 5,872 s each on 16 vCPUs (AMD EPYC).", "r²SCAN+rVV10 relaxation, perturbation theory with a field and Allen–Feldman sums in our DFT code, 2 runs (98 to 102 atoms): 1,230 to 3,276 s each on 16 vCPUs (AMD EPYC)."]}